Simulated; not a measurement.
{"material": "amorphous Ge₄₆Si₁₅Se₃₄Te₅", "nominal_atomic_percent": {"Ge": 46.0, "Se": 34.0, "Si": 15.0, "Te": 5.0}, "how_its_cells_were_made": "A learned potential (a NEP) cooled 6 melts of about 100 atoms (starting temperature 1200 K) at 0.7 K/ps, under 0.3 GPa, and another, PET-MAD, annealed them. VASP, in r²SCAN+rVV10 without spin, then relaxed each glass's atoms and volume at 0 K. The melts were cooled under a load, which was chosen to bring six trial glasses near their measured densities. So fast a quench leaves more disorder than a real glass has, and the composition may really crystallise or unmix.", "cell": "Number 6 of 6. One cell's values scatter about the glass's.", "atoms_in_the_cell": {"Ge": 46, "Se": 34, "Si": 15, "Te": 5}, "structure": {"method": "A learned potential's quench, last relaxed in r²SCAN+rVV10 by our DFT code.", "cubic_cell_side_angstrom": 13.809, "positions_angstrom": {"Ge": [[1.44, 7.3, 12.98], [2.06, 0.29, 3.35], [3.17, 12.47, 7.38], [1.94, 10.65, 6.08], [10.86, 7.82, 7.71], [0.12, 8.82, 10.63], [3.14, 11.34, 11.76], [5.5, 2.5, 7.8], [6.22, 11.69, 0.39], [1.57, 11.73, 13.68], [3.17, 2.48, 8.5], [2.05, 4.62, 9.37], [1.58, 5.03, 0.25], [8.88, 7.11, 6.37], [13.17, 10.53, 8.87], [6.98, 3.17, 9.68], [1.59, 8.14, 6.83], [7.25, 7.34, 11.34], [11.28, 3.9, 1.96], [2.82, 12.75, 9.8], [2.46, 0.99, 6.68], [4.08, 5.98, 9.64], [7.52, 4.06, 1.16], [12.71, 7.33, 0.1], [5.98, 4.58, 6.64], [5.84, 2.72, 13.64], [5.39, 8.38, 12.52], [2.86, 3.53, 1.9], [5.44, 4.51, 4.15], [11.62, 1.83, 3.27], [4.48, 1.46, 1.69], [7.09, 1.15, 6.21], [9.48, 1.72, 12.64], [0.54, 6.74, 8.89], [13.51, 11.08, 12.05], [3.36, 7.51, 11.4], [6.84, 8.11, 7.45], [6.1, 5.22, 10.74], [0.56, 1.37, 11.78], [7.61, 9.01, 9.56], [1.83, 9.27, 0.58], [3.81, 1.7, 4.62], [0.17, 1.64, 4.11], [4.31, 10.94, 3.28], [5.68, 8.21, 1.1], [5.5, 10.73, 12.06]], "Se": [[10.18, 4.97, 12.0], [0.13, 1.49, 6.49], [7.22, 13.72, 1.08], [3.32, 1.18, 10.52], [9.11, 3.44, 8.61], [4.12, 12.41, 1.24], [11.92, 12.49, 5.94], [9.17, 12.62, 3.74], [2.55, 9.5, 10.18], [1.56, 3.65, 3.98], [5.55, 13.51, 4.78], [1.83, 11.68, 3.68], [10.59, 9.23, 4.41], [7.18, 1.67, 11.67], [7.01, 10.05, 1.91], [10.58, 2.09, 5.42], [10.9, 8.52, 11.54], [4.78, 4.65, 12.67], [3.58, 8.58, 2.32], [12.5, 1.17, 13.6], [9.57, 11.64, 13.03], [13.24, 5.31, 1.6], [13.8, 7.37, 5.18], [7.5, 2.97, 3.41], [12.52, 1.81, 9.94], [7.43, 13.01, 7.69], [13.71, 8.73, 1.85], [2.04, 1.33, 0.98], [10.43, 5.37, 3.69], [6.73, 11.18, 10.13], [6.9, 6.58, 3.99], [0.32, 12.53, 10.01], [10.8, 11.44, 9.4], [3.3, 6.72, 5.92]], "Si": [[7.22, 6.43, 1.76], [9.36, 13.67, 0.29], [8.35, 4.8, 6.85], [10.02, 9.17, 9.51], [13.35, 10.83, 6.52], [12.24, 8.82, 5.97], [9.35, 7.06, 12.46], [9.23, 3.84, 4.86], [9.7, 3.78, 0.1], [11.32, 12.21, 11.63], [11.42, 0.81, 11.59], [11.08, 11.42, 4.1], [10.62, 13.67, 2.27], [5.54, 12.2, 6.72], [4.95, 6.58, 7.5]], "Te": [[5.93, 9.9, 5.73], [12.01, 5.68, 8.6], [12.39, 11.94, 2.02], [9.49, 7.53, 1.1], [0.7, 4.13, 11.73]]}}, "density": {"method": "The volume that VASP's r²SCAN+rVV10 gave after the learned potential's quench.", "known_error": "It was about 4% under the measured density in 32 chalcogenide glasses and films.", "g_per_cm3": 4.47}, "thermal_conductivity": {"method": "Calculated by the harmonic theory of Allen and Feldman, in r²SCAN+rVV10 without spin, by our plane-wave PAW DFT code. That relaxed the cell's atoms again at its volume, to 0.003 eV/Å, and found its force constants by perturbation theory, at 300 eV and Γ. They were interpolated to 4×4×4 wavevectors. The long-ranged forces of the Born charges are left out in this cell, where the filled and empty levels at that k-point, which may be a defect's, lie within 0.5 eV, and the levels there are smeared by 0.05 eV. A mode's diffusivity sums its couplings to the others by the heat flux, and we gave that sum's delta function a Gaussian's standard deviation of 0.49 meV, which is four spacings of the lower half of the modes. The modes have Bose–Einstein statistics, and the structure is frozen at every temperature. Anharmonicity, the long free paths of sound waves, any electrons' heat and a film's interfaces are left out.", "known_error": "It usually reads low, and it failed its check on changes. For about 35 chalcogenide glasses and films at room temperature, it gave a median of about 0.75 of the measured value, and 0.6 to 1.15 for eight in ten. Most bulk selenides read about 0.7, as did Ge₂Sb₂Te₅, the best-measured film, while one laboratory's films and two Te-rich glasses mostly read high. It followed the changes among bulk Ge–Ga–Se glasses, but among like tellurides it did worse than assuming none. Other temperatures are unchecked, and many such glasses soften or crystallise below 600 K.", "at_300_k_w_per_m_k": 0.211, "along_x_y_and_z_at_300_k_w_per_m_k": [0.215, 0.217, 0.203], "by_temperature_w_per_m_k": {"100 K": 0.184, "150 K": 0.199, "200 K": 0.206, "250 K": 0.209, "300 K": 0.211, "400 K": 0.213, "500 K": 0.214, "600 K": 0.215}}, "run_times": ["r²SCAN+rVV10 relaxation, perturbation theory and Allen–Feldman sums in our DFT code (100 atoms): 785 s on 16 vCPUs (AMD EPYC)."]}